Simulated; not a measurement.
{"formula": "BaPt3GeSb", "space_group": "Cmcm", "property": "plasma frequency and Fermi velocity", "method": {"name": "r²SCAN", "program": "The DFT code and BoltzTraP2 26.3.1", "known_error": "In our tests on 28 metals, its plasma frequencies missed the measured ones by 13% in the median and were mostly too high, most of all in the magnets Fe and FeSn, at 1.7 and 2.6 times the measured."}, "notes": ["BoltzTraP2 interpolated the bands from 320 irreducible k-points. The sums over the Fermi surface are at 300 K, without spin–orbit coupling. The plasma frequency is Drude's, unscreened. All electrons are taken to have one mean free path λ, which isn't calculated. Correlations that make electrons heavier are left out."], "values": {"plasma_frequency_eV": 3.2, "rms_fermi_velocity_1e5_m_per_s": 5.04, "resistivity_times_mean_free_path_1e-16_ohm_m2": 26.6, "lowest_plasma_frequency_eV": 2.72, "highest_plasma_frequency_eV": 3.67, "resistivity_times_mean_free_path_along_best_axis_1e-16_ohm_m2": 23.4, "resistivity_times_mean_free_path_along_worst_axis_1e-16_ohm_m2": 35.5}, "structure": {"cell": {"a": 6.879, "b": 13.29, "c": 6.575}, "sites": [["Ba", "4c", 0, 0.2307, 0.25], ["Pt", "4c", 0, 0.7362, 0.25], ["Pt", "8e", 0.2056, 0, 0], ["Ge", "4c", 0, 0.9146, 0.25], ["Sb", "4c", 0, 0.544, 0.25]], "relaxed_in": "r²SCAN", "starting_structure": "a calculated one from the Alexandria database"}, "ground_state": {"method": "r²SCAN", "program": "dft", "energy_above_hull_meV_per_atom": 91, "magnetic_order": "none"}, "notes_on_the_results": {"notes": ["The plasma frequency is 3.67 eV along c, 3.15 along b and 2.72 along a, with a root mean square of 3.20. On their own k-mesh, these sums have 0.39 states per eV and atom at the Fermi level.", "The resistivity times λ is 23.4 × 10⁻¹⁶ Ω m² along c, 23.9 along b and 35.5 along a, with a harmonic mean of 26.6."]}, "run_times": {"this_property": ["r²SCAN single point with band energies, 5 runs (12 atoms, 144 k-points): from 14 s (bands at 58 k-points) to 36 s (bands at 320 k-points) on 16 vCPUs (Intel Xeon), summing to 1.9 min.", "BoltzTraP2, band interpolation and Boltzmann transport, 3 runs (12 atoms, 6 bands): from 3 s (58 irreducible k-points) to 5 s (320 irreducible k-points) on 4 vCPUs (AMD EPYC), summing to 12 s.", "Together these used 31 vCPU-minutes."]}}